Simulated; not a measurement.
{"material": "amorphous Hf₀.₇B₀.₃O₁.₈₅ on 4H-SiC", "family": "amorphous insulators on GaN and silicon carbide", "design": {"channel": "4H-SiC", "host": "Hf", "guest": "B", "share": 0.3, "nitrogen": 0}, "what": "one cell of amorphous Hf₀.₇B₀.₃O₁.₈₅", "formula": "Hf28B12O74", "method": "Quenched from the melt with the learned potential PET-MAD, which also gave the vibrations, and relaxed with its cell in r²SCAN (our DFT code). The gap with vibrations is from one snapshot, so its difference from the gap at rest is noisy. A gap is at Γ. It passes over one filled level for every 20 anions, and up to as many empty ones that are spread over fewer than ten atoms. The optical permittivity is from r²SCAN in VASP.", "check_against_measurements": {"summary": "Barriers for holes were compared with 18 photoemission values from three groups, mostly of simple oxides on GaN. A change of insulator within one group's values was 0.63 eV off, against 1.03 eV for predicting no change, but among the metal oxides alone it was hardly better than predicting no change. Barriers for electrons failed the same check (1.6 eV off, no better than no change), and oxynitrides, the interface's own dipole and the other properties are unchecked.", "properties": {"barrier for holes": {"bar": "missed, with an error in a change of 0.63 eV, where 0.5 was allowed and predicting no change gives 1.03", "least_change_taken_as_resolved": "0.65 eV"}}, "failed": {"barrier for electrons": "an error in a change of 1.63 eV, against a bar of 0.50 and 1.60 for predicting no change"}}, "known_limit": "Against 12 measured cases on GaN and SiC, ten of this method's conduction edges were within about 0.8 eV, as often high as low. MgO's was about 3 eV too low, and that of an oxide of Al and Ti 1.5 eV too high. So a change in the barrier for electrons between insulators was no better than predicting none.", "caveats": ["By our own rule, a cell is partly crystallised if its cations' strongest Bragg peak is over half a perfect crystal's. Glassy ones have 0.15 to 0.4 of it, and some lie between.", "The hybrid's gaps of these glasses can miss those of real films by about 2 eV either way. Silica's is 9.9 eV against a measured 8.9 (Afanas'ev and Stesmans, 2000), and MgO's barriers on GaN are 2.3 eV for holes and 0.1 for electrons, against a measured 1.2 and 2.8 (Supardan and colleagues, 2019)."], "quench_ps": 13.8, "partly_crystallised": false, "density_g_cm3": 7.407, "optical_permittivity_zz": 3.705, "gap_ev": {"r2scan": 4.829, "hse06": 5.925, "dielectric_dependent_pbe0": 6.875, "dielectric_dependent_pbe0_with_vibrations": 6.414}, "cations": {"B": {"anions_around": 3.083, "median_bond_angstrom": 1.375}, "Hf": {"anions_around": 6.464, "median_bond_angstrom": 2.112}}, "largest_force_left_ev_angstrom": 0.048, "structure_from_learned_potential": {"lattice_angstrom": [[11.311, 0.0, 0.0], [0.0, 11.311, 0.0], [0.0, 0.0, 11.311]], "sites_fractional": [["Hf", 0.9286, 0.9717, 0.733], ["B", 0.8788, 0.5872, 0.3773], ["B", 0.6815, 0.6569, 0.9939], ["B", 0.1992, 0.4864, 0.7407], ["Hf", 0.8053, 0.5804, 0.791], ["O", 0.6408, 0.8796, 0.265], ["O", 0.1176, 0.4471, 0.6635], ["O", 0.9668, 0.676, 0.3498], ["Hf", 0.5473, 0.1833, 0.846], ["O", 0.3356, 0.24, 0.3493], ["O", 0.906, 0.4747, 0.3474], ["O", 0.3859, 0.2618, 0.8921], ["Hf", 0.4432, 0.3625, 0.0561], ["O", 0.7688, 0.0348, 0.1311], ["O", 0.2118, 0.5512, 0.1197], ["O", 0.7524, 0.7574, 0.9641], ["O", 0.4987, 0.6725, 0.3271], ["O", 0.0909, 0.3198, 0.2489], ["O", 0.4832, 0.0943, 0.1596], ["B", 0.4249, 0.8532, 0.9741], ["O", 0.8522, 0.8325, 0.1494], ["Hf", 0.159, 0.1889, 0.1428], ["B", 0.9523, 0.7963, 0.3589], ["Hf", 0.6366, 0.1593, 0.1126], ["O", 0.9683, 0.098, 0.5914], ["O", 0.0059, 0.3717, 0.9849], ["Hf", 0.9421, 0.7604, 0.0077], ["O", 0.6902, 0.0563, 0.3814], ["O", 0.2585, 0.7681, 0.7917], ["B", 0.4957, 0.9679, 0.7952], ["O", 0.4094, 0.0552, 0.8045], ["Hf", 0.0028, 0.2122, 0.9173], ["Hf", 0.9379, 0.9945, 0.1752], ["O", 0.0345, 0.8668, 0.6055], ["O", 0.3084, 0.7147, 0.5011], ["O", 0.0407, 0.8655, 0.3071], ["O", 0.2147, 0.9572, 0.4924], ["Hf", 0.1453, 0.6793, 0.2194], ["O", 0.4956, 0.6408, 0.7501], ["Hf", 0.0501, 0.0033, 0.4494], ["O", 0.9843, 0.1512, 0.0935], ["Hf", 0.6448, 0.0581, 0.5653], ["O", 0.3026, 0.5292, 0.6901], ["Hf", 0.2431, 0.8358, 0.6245], ["Hf", 0.0794, 0.5293, 0.9985], ["O", 0.3048, 0.7696, 0.2075], ["O", 0.2144, 0.0428, 0.2106], ["O", 0.5656, 0.6829, 0.5498], ["O", 0.5921, 0.0127, 0.7352], ["Hf", 0.2261, 0.548, 0.5212], ["Hf", 0.357, 0.6192, 0.8501], ["O", 0.5668, 0.3107, 0.195], ["O", 0.1412, 0.1535, 0.449], ["O", 0.6102, 0.4461, 0.5834], ["O", 0.1994, 0.5038, 0.8605], ["O", 0.3183, 0.9294, 0.9968], ["Hf", 0.7577, 0.7688, 0.546], ["O", 0.1265, 0.7169, 0.9776], ["O", 0.1676, 0.1517, 0.9643], ["O", 0.5947, 0.2861, 0.9849], ["O", 0.8741, 0.8539, 0.4278], ["O", 0.2759, 0.1944, 0.6277], ["O", 0.1676, 0.9903, 0.7703], ["O", 0.9421, 0.6029, 0.8964], ["O", 0.3816, 0.4769, 0.4451], ["O", 0.7684, 0.2841, 0.233], ["O", 0.4296, 0.5182, 0.9823], ["O", 0.6917, 0.5614, 0.9243], ["Hf", 0.6803, 0.8784, 0.0938], ["Hf", 0.3703, 0.963, 0.1827], ["Hf", 0.1179, 0.2721, 0.5824], ["O", 0.939, 0.2813, 0.501], ["O", 0.6263, 0.8856, 0.4729], ["O", 0.6135, 0.6731, 0.0927], ["O", 0.789, 0.9255, 0.6388], ["O", 0.2885, 0.3079, 0.1253], ["O", 0.0972, 0.2383, 0.7653], ["B", 0.6633, 0.3852, 0.6725], ["Hf", 0.9302, 0.3037, 0.3187], ["Hf", 0.4496, 0.8067, 0.4454], ["Hf", 0.1666, 0.8764, 0.9138], ["O", 0.9761, 0.8508, 0.849], ["O", 0.621, 0.065, 0.9635], ["O", 0.4909, 0.8715, 0.8657], ["O", 0.956, 0.0989, 0.3228], ["O", 0.7703, 0.4297, 0.719], ["O", 0.1875, 0.5707, 0.3447], ["O", 0.4938, 0.1268, 0.5294], ["O", 0.0452, 0.9135, 0.0551], ["O", 0.9054, 0.6973, 0.6416], ["O", 0.8908, 0.1038, 0.8387], ["Hf", 0.2761, 0.3967, 0.2988], ["B", 0.0145, 0.7427, 0.6165], ["B", 0.5766, 0.6697, 0.673], ["Hf", 0.3332, 0.1093, 0.4636], ["O", 0.6924, 0.6953, 0.7055], ["O", 0.1151, 0.681, 0.5985], ["O", 0.992, 0.6298, 0.1263], ["O", 0.4978, 0.8707, 0.082], ["O", 0.6136, 0.2873, 0.7241], ["O", 0.4061, 0.9576, 0.3591], ["O", 0.7806, 0.6276, 0.4348], ["B", 0.6638, 0.3489, 0.2563], ["B", 0.6582, 0.9462, 0.3618], ["O", 0.4173, 0.4804, 0.2078], ["O", 0.4091, 0.8851, 0.6028], ["B", 0.885, 0.1858, 0.5572], ["Hf", 0.5494, 0.5255, 0.4367], ["Hf", 0.2593, 0.1521, 0.8044], ["Hf", 0.437, 0.6472, 0.1484], ["O", 0.3902, 0.7305, 0.9842], ["O", 0.1765, 0.3853, 0.4614], ["O", 0.7717, 0.1793, 0.5785], ["O", 0.6565, 0.4364, 0.3345]]}, "structure_after_r2scan": {"lattice_angstrom": [[11.337, 0.05, -0.103], [0.05, 11.186, 0.158], [-0.103, 0.158, 11.161]], "sites_fractional": [["Hf", 0.9123, 0.9675, 0.7306], ["B", 0.8766, 0.5859, 0.3737], ["B", 0.6959, 0.6593, 0.9839], ["B", 0.1974, 0.4816, 0.7485], ["Hf", 0.8208, 0.5718, 0.7823], ["O", 0.6392, 0.8968, 0.2469], ["O", 0.1112, 0.4509, 0.6707], ["O", 0.9611, 0.6758, 0.3429], ["Hf", 0.5578, 0.18, 0.8647], ["O", 0.3018, 0.2374, 0.3236], ["O", 0.9035, 0.473, 0.3456], ["O", 0.3987, 0.2613, 0.8977], ["Hf", 0.4484, 0.355, 0.0675], ["O", 0.7812, 0.0466, 0.1316], ["O", 0.1932, 0.5307, 0.1397], ["O", 0.7583, 0.7649, 0.947], ["O", 0.5074, 0.6816, 0.3282], ["O", 0.0851, 0.3262, 0.2409], ["O", 0.4582, 0.1017, 0.1496], ["B", 0.4269, 0.8477, 0.9746], ["O", 0.8524, 0.8392, 0.1385], ["Hf", 0.1752, 0.1931, 0.1553], ["B", 0.9488, 0.7961, 0.3553], ["Hf", 0.6307, 0.1456, 0.1527], ["O", 0.9543, 0.0922, 0.5927], ["O", 0.9882, 0.3707, 0.965], ["Hf", 0.9424, 0.762, 0.0038], ["O", 0.6535, 0.079, 0.3526], ["O", 0.2557, 0.753, 0.7952], ["B", 0.5021, 0.9687, 0.7992], ["O", 0.42, 0.0584, 0.8121], ["Hf", 0.007, 0.2054, 0.9194], ["Hf", 0.9453, 0.9972, 0.1729], ["O", 0.0287, 0.8747, 0.6083], ["O", 0.3185, 0.7146, 0.5158], ["O", 0.0394, 0.8653, 0.3069], ["O", 0.2134, 0.9572, 0.4899], ["Hf", 0.1424, 0.6866, 0.2076], ["O", 0.4987, 0.6371, 0.749], ["Hf", 0.0443, 0.0013, 0.4532], ["O", 0.0001, 0.155, 0.0988], ["Hf", 0.6276, 0.0609, 0.5626], ["O", 0.304, 0.5132, 0.6968], ["Hf", 0.2519, 0.8452, 0.6348], ["Hf", 0.072, 0.5188, 0.0014], ["O", 0.3073, 0.7649, 0.2039], ["O", 0.206, 0.0292, 0.2138], ["O", 0.569, 0.6865, 0.5491], ["O", 0.599, 0.0177, 0.7415], ["Hf", 0.226, 0.5533, 0.5254], ["Hf", 0.3639, 0.6062, 0.8516], ["O", 0.5593, 0.3024, 0.222], ["O", 0.1296, 0.1564, 0.4534], ["O", 0.607, 0.4415, 0.5875], ["O", 0.1993, 0.4997, 0.8696], ["O", 0.3213, 0.9258, 0.9919], ["Hf", 0.754, 0.7677, 0.539], ["O", 0.1366, 0.7109, 0.0006], ["O", 0.1781, 0.1526, 0.9685], ["O", 0.6046, 0.2702, 0.0107], ["O", 0.8723, 0.8553, 0.4241], ["O", 0.2742, 0.1985, 0.6252], ["O", 0.198, 0.9824, 0.7651], ["O", 0.9564, 0.6094, 0.8865], ["O", 0.3778, 0.4785, 0.4442], ["O", 0.7642, 0.2866, 0.2409], ["O", 0.4468, 0.51, 0.9827], ["O", 0.7138, 0.56, 0.9216], ["Hf", 0.6818, 0.8891, 0.0727], ["Hf", 0.3635, 0.9574, 0.1794], ["Hf", 0.1142, 0.2779, 0.5846], ["O", 0.9333, 0.2823, 0.5048], ["O", 0.6258, 0.8978, 0.4591], ["O", 0.629, 0.6746, 0.083], ["O", 0.7742, 0.9203, 0.6372], ["O", 0.2837, 0.3247, 0.1117], ["O", 0.0986, 0.2297, 0.7649], ["B", 0.6681, 0.3795, 0.6762], ["Hf", 0.9305, 0.3012, 0.318], ["Hf", 0.4483, 0.8091, 0.448], ["Hf", 0.1705, 0.8676, 0.9134], ["O", 0.9914, 0.8499, 0.8418], ["O", 0.6205, 0.0427, 0.9869], ["O", 0.4974, 0.8673, 0.8678], ["O", 0.9474, 0.0994, 0.3268], ["O", 0.7793, 0.4205, 0.713], ["O", 0.1881, 0.5903, 0.35], ["O", 0.4814, 0.1373, 0.5226], ["O", 0.0491, 0.9104, 0.0513], ["O", 0.9076, 0.6994, 0.639], ["O", 0.8917, 0.0957, 0.8442], ["Hf", 0.2624, 0.4194, 0.289], ["B", 0.0155, 0.7487, 0.6167], ["B", 0.5817, 0.6646, 0.6739], ["Hf", 0.3196, 0.1145, 0.4551], ["O", 0.6985, 0.6842, 0.7035], ["O", 0.1174, 0.6909, 0.5963], ["O", 0.9815, 0.6258, 0.1207], ["O", 0.4963, 0.8594, 0.0866], ["O", 0.6219, 0.2819, 0.7357], ["O", 0.4029, 0.961, 0.3581], ["O", 0.7808, 0.6265, 0.4338], ["B", 0.6614, 0.3507, 0.2672], ["B", 0.6433, 0.9607, 0.3449], ["O", 0.4189, 0.4885, 0.2103], ["O", 0.4174, 0.8933, 0.6073], ["B", 0.8758, 0.1845, 0.5538], ["Hf", 0.5449, 0.5248, 0.4376], ["Hf", 0.2681, 0.1527, 0.8082], ["Hf", 0.4567, 0.6547, 0.1477], ["O", 0.3918, 0.7235, 0.9823], ["O", 0.1708, 0.3939, 0.4602], ["O", 0.76, 0.1761, 0.5627], ["O", 0.6569, 0.4478, 0.3331]]}, "run_times": ["r²SCAN and HSE06 on the channel's crystal in our DFT code (8 atoms): 8 s on 16 vCPUs (Intel Xeon).", "melt, quench and vibrations of the glass with PET-MAD, 6 runs (114 atoms): 2,538 to 2,713 s each on 4 vCPUs (AMD EPYC).", "r²SCAN relaxation of the glass in our DFT code, 6 runs (114 atoms): 170 to 969 s each on 16 vCPUs (AMD EPYC, Intel Xeon).", "levels of the glass in our DFT code, once with HSE06 and twice with dielectric-dependent PBE0, 6 runs (114 atoms): 505 to 909 s each on 16 vCPUs (AMD EPYC, Intel Xeon).", "melt and quench of the insulator on the channel with PET-MAD, 10 runs (277 atoms): 1,124 to 2,209 s each on 16 vCPUs (AMD EPYC, Intel Xeon).", "r²SCAN relaxation of the stack in our DFT code, 10 runs (373 atoms): 252 to 742 s each on 16 vCPUs (Intel Xeon)."]}